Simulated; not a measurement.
{"series": "Guests in place of Al at the coincidence interface of RuAl(110) with hcp Co(0001)", "what_changes": "the guest", "about": "These values are gathered from the members' own records, and the series may have further members that aren't given here. A pair of members is compared in the methods that have both. The methods disagree on it if two put it in opposite orders, each by more than any stated margin, and it's otherwise too close to tell if one is within that margin. Signs are counted likewise. A percentage is null where the mean size is within the margin. Agreement between methods doesn't show that they're right.", "quantities": [{"quantity": "segregation energy, in eV: the guest's lowest form at the interface less its lowest in the bulk, so negative where it's bound", "methods_and_checks": ["A guest is kept to its named sort of site, in the bulk too, though it may prefer another. In our tests on 6 cases at interfaces, twice the area moved the lowest segregation energy by 0.04 eV on average (8% of the mean size, and at most 0.11 eV), and the change in the work of separation by 0.07 eV on average (8% of the mean size, and at most 0.18 eV). Harder searches on other potentials found a form over 0.05 eV lower, in the bulk or at the interface, in none of 20 random cases, and on the faces in 4 of 20. None of those tests had a compound wire or SiO2. Too few measurements could be compared to pass or fail our segregation energies at interfaces. Against the only one, a loosely measured enthalpy at Al's interface with Al₂O₃, r²SCAN bound the guest too weakly, by 57% of the measured size."], "members": [{"member": "S in place of Al"}, {"member": "Cl in place of Al"}, {"member": "Ru in place of Al"}]}, {"quantity": "change in the ideal work of separation, in eV for each guest, when the interface is parted into two free faces, with the guest on the face of the wire", "methods_and_checks": ["A guest is kept to its named sort of site, in the bulk too, though it may prefer another. In our tests on 6 cases at interfaces, twice the area moved the lowest segregation energy by 0.04 eV on average (8% of the mean size, and at most 0.11 eV), and the change in the work of separation by 0.07 eV on average (8% of the mean size, and at most 0.18 eV). Harder searches on other potentials found a form over 0.05 eV lower, in the bulk or at the interface, in none of 20 random cases, and on the faces in 4 of 20. None of those tests had a compound wire or SiO2. This sort missed its lab check, of the sign of a guest's effect on adhesion. With the guest in the lowest form that counted on either face, r²SCAN (in some cases r²SCAN+rVV10) had the right sign in 12 of 13 cases where it lowers a measured adhesion, and in 6 of 11 where it raises one (3 of 11 before we found values on oxides' faces unsound, and stopped counting them). With the guest kept on the wire's face those were 9 of 13 and 9 of 11. Most of the measurements are loose, and a bare face can be far more reactive than a real one."], "members": [{"member": "S in place of Al"}, {"member": "Cl in place of Al"}, {"member": "Ru in place of Al"}]}, {"quantity": "change in the ideal work of separation, in eV for each guest, when the interface is parted into two free faces, with the guest on the face of the other material", "methods_and_checks": ["A guest is kept to its named sort of site, in the bulk too, though it may prefer another. In our tests on 6 cases at interfaces, twice the area moved the lowest segregation energy by 0.04 eV on average (8% of the mean size, and at most 0.11 eV), and the change in the work of separation by 0.07 eV on average (8% of the mean size, and at most 0.18 eV). Harder searches on other potentials found a form over 0.05 eV lower, in the bulk or at the interface, in none of 20 random cases, and on the faces in 4 of 20. None of those tests had a compound wire or SiO2. This sort missed its lab check, of the sign of a guest's effect on adhesion. With the guest in the lowest form that counted on either face, r²SCAN (in some cases r²SCAN+rVV10) had the right sign in 12 of 13 cases where it lowers a measured adhesion, and in 6 of 11 where it raises one (3 of 11 before we found values on oxides' faces unsound, and stopped counting them). With the guest kept on the wire's face those were 9 of 13 and 9 of 11. Most of the measurements are loose, and a bare face can be far more reactive than a real one."], "members": [{"member": "S in place of Al"}, {"member": "Cl in place of Al"}, {"member": "Ru in place of Al"}]}]}